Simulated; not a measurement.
{"material": "Fd-3m ZrMo₂(100) on Pm-3m LaSn₃(100)", "family": "joints between two conductors", "design": {"substrate": "LaSn3", "film": "ZrMo2", "fit": 1}, "method": "One abrupt interface between two stoichiometric slabs in vacuum, at 0 K, with the film strained to the substrate. Indices are on the axes of each space group's standard setting. Each crystal was relaxed beforehand in r²SCAN+rVV10 in VASP. The learned potential PET-MAD ranked its faces and endings, and with D3 chose the arrangement, and but for magnetic metals and some other magnets set the film's thinning and inner displacements and each slab's far face, which DFT holds as they are. r²SCAN+rVV10 in our DFT code (PAW, 480 eV, dipole correction) relaxed up to 6 Å on each side of the interface, and the same atoms of each slab alone, for up to three pairs of endings. The values are those of the pair with the highest work of separation less the cost of its two cuts, which is the potential's less what the bare slabs gain in DFT.", "check_against_measurements": {"summary": "The works were compared with published values for 30 pairs. The 6 pairs of solid elements, whose values rest on estimated surface energies, were 0.27 J/m² off (root mean square), but the 24 of a metal on a carbide, nitride or boride, mostly measured as liquid drops and then raised by 28% (the median by which the solid metals' calculated surface energies exceed their liquids' measured surface tensions), were 1.3 J/m² too high on average, and their differences hardly beat predicting none (1.15 against 1.26 J/m²). The work functions of 41 faces, nearly all of elements, were 0.31 eV off, and 0.11 eV too low on average. Works between other compounds, and the distance, are unchecked. About a fifth of the library was added after this comparison: most of its magnets, ordered alloys and semimetals, every crystal of over 24 atoms, and those with Pr, Nd or a noble gas.", "properties": {"work of separation": {"bar": "missed, with an error in a change of 1.18 J/m², against a bar of 0.45 and 1.44 for predicting no change", "least_change_taken_as_resolved": "1.45 J/m²"}, "contact potential": {"bar": "missed, with an error in a change of 0.41 eV, against a bar of 0.30 and 0.82 for predicting no change", "least_change_taken_as_resolved": "0.45 eV"}}}, "warnings": ["Nothing tests how far the two crystals would react in time, or whether this interface could be grown. Other faces, endings or oxygen contents can give very different values."], "caution": "Some of these results are doubtful; see the notes after them.", "substrate": {"formula": "LaSn3", "space_group": "Pm-3m", "lattice_lengths_A": [4.781, 4.781, 4.781], "face": "(100)", "cells_in_the_ending": 1, "outer_planes_before_relaxing": "Sn₂, LaSn at 2.4 Å", "on_the_relaxed_bare_face": "each element's outermost atom lies at a depth of 0.0 Å for Sn and 2.7 Å for La", "bare_work_function_eV": 4.53}, "film": {"formula": "ZrMo2", "space_group": "Fd-3m", "lattice_lengths_A": [7.587, 7.587, 7.587], "face": "(100)", "cells_in_the_ending": 1, "outer_planes_before_relaxing": "Zr, Mo₂ at 0.9 Å, Zr at 1.9 Å, Mo₂ at 2.8 Å", "on_the_relaxed_bare_face": "each element's outermost atom lies at a depth of 0.0 Å for Zr and 0.8 Å for Mo", "note": "The lattice lengths are the unstrained crystal's, and the bare levels the strained film's.", "bare_work_function_eV": 3.5}, "fit": "4 cells of ZrMo₂(100) on 5 of LaSn₃(100), with [01-1] along [012], in 114.3 Å² and 144 atoms; the film is strained by −0.4% and −0.4% in the plane and +0.3% along its normal", "values": {"work_of_separation_J_per_m2": 3.44, "shortest_distance_across_A": 2.75, "contact_potential_eV": -1.03}, "standard_errors": {"work_of_separation_J_per_m2": 0.06, "contact_potential_eV": 0.22, "shortest_distance_across_A": 0.02}, "definitions": {"work_of_separation_J_per_m2": "The energy to part the interface into two relaxed slabs, with the film still strained.", "shortest_distance_across_A": "The shortest distance between an atom of the substrate and one of the film.", "contact_potential_eV": "The film's work function less the substrate's, on the bare faces that join.", "standard_errors": "Rough allowances for tied endings, a field in a slab, charge in r²SCAN's bands or a semimetal's gap on the k-mesh. They aren't statistical, and leave out the method's own error."}, "search": ["the learned potential PET-MAD, with D3's dispersion, relaxed 32 placings of 4 pairs of endings, and has a work of separation of 3.33 J/m² for this one", "LaSn₃ ends, before relaxing and in one cell of its face, in Sn₂, LaSn at 2.4 Å", "ZrMo₂ ends, before relaxing and in one cell of its face, in Zr, Mo₂ at 0.9 Å, Zr at 1.9 Å, Mo₂ at 2.8 Å"], "other_endings": ["in the same DFT with ZrMo₂ ending in Mo₂, Zr at 0.9 Å, Mo₂ at 1.9 Å, Zr at 2.8 Å, which ranks 0.14 J/m² behind: contact potential −0.59 eV and work of separation 3.33 J/m², with a bare work function of 3.94 eV for ZrMo₂ and Mo–Sn nearest across (its joined cell's furthest atom, of Sn, moved 1.78 Å; less sure, for a rearranged joined cell and the start of a reaction or of mixing)", "in the same DFT with LaSn₃ ending in LaSn, Sn₂ at 2.4 Å and ZrMo₂ ending in Mo₂, Zr at 0.9 Å, Mo₂ at 1.9 Å, Zr at 2.8 Å, which ranks 0.71 J/m² behind: contact potential +0.56 eV and work of separation 2.73 J/m², with a bare work function of 3.37 eV for LaSn₃, a bare work function of 3.94 eV for ZrMo₂ and Mo–Sn nearest across (its joined cell's furthest atom, of Sn, moved 2.06 Å; less sure, for a rearranged joined cell and the start of a reaction or of mixing)", "another pair of endings ties with the first, in this ranking or in the potential's alone, so its values could have come first"], "bonding": "shortest distance across 2.75 Å (Mo–Sn, the film's atom first); contacts within 1.17 times their covalent radii and 0.7 Å of both atoms' shortest: Mo–Sn 17.5 per nm² at 2.75–3.41 Å, Zr–Sn 21.9 per nm² at 2.93–3.52 Å", "structure": {"cell_A": [[4.781, 9.562, 0.0], [-9.562, 4.781, 0.0], [0.0, 0.0, 40.32]], "symbols": "La Sn Sn Sn La Sn Sn Sn La Sn Sn Sn La Sn Sn Sn La Sn Sn Sn La Sn Sn Sn La Sn Sn Sn La Sn Sn Sn La Sn Sn Sn La Sn Sn Sn La Sn Sn Sn La Sn Sn Sn La Sn Sn Sn La Sn Sn Sn La Sn Sn Sn Mo Mo Zr Mo Mo Zr Mo Mo Zr Mo Mo Zr Mo Mo Zr Mo Mo Zr Mo Mo Zr Mo Mo Zr Mo Mo Zr Mo Mo Zr Mo Mo Zr Mo Mo Zr Mo Mo Zr Mo Mo Zr Mo Mo Zr Mo Mo Zr Mo Mo Zr Mo Mo Zr Mo Mo Zr Mo Mo Zr Mo Mo Zr Mo Mo Zr Mo Mo Zr Mo Mo Zr Mo Mo Zr Mo Mo Zr Mo Mo Zr Mo Mo Zr", "substrate_atoms": 60, "positions_from_the_learned_potential_A": [[-4.79, 4.78, 7.45], [-2.4, 7.17, 7.45], [-4.78, 7.17, 9.71], [-2.39, 4.79, 9.71], [-4.78, 4.78, 12.05], [-2.39, 7.17, 12.05], [-4.78, 7.17, 14.44], [-2.39, 4.78, 14.44], [-4.77, 4.75, 16.72], [-2.46, 7.15, 16.78], [-5.31, 5.95, 19.7], [-2.78, 4.66, 19.42], [-4.79, 9.56, 7.45], [-2.4, 11.95, 7.45], [-4.78, 11.96, 9.71], [-2.39, 9.57, 9.71], [-4.78, 9.56, 12.05], [-2.39, 11.95, 12.05], [-4.78, 11.95, 14.44], [-2.39, 9.56, 14.44], [-4.66, 9.68, 16.65], [-2.35, 12.02, 16.83], [-5.2, 11.84, 19.4], [-2.34, 10.41, 19.71], [4.77, 9.56, 7.45], [-7.18, 7.17, 7.45], [0.0, 2.39, 9.71], [-7.17, 4.79, 9.71], [0.0, 0.0, 12.05], [-7.17, 7.17, 12.05], [-0.0, 2.39, 14.44], [-7.17, 4.78, 14.44], [4.66, 9.56, 16.77], [-7.12, 7.13, 16.72], [0.18, 3.09, 19.77], [-7.67, 4.34, 19.17], [-0.01, 4.78, 7.45], [2.38, 7.17, 7.45], [0.0, 7.17, 9.71], [2.39, 4.79, 9.71], [-0.0, 4.78, 12.05], [2.39, 7.17, 12.05], [0.0, 7.17, 14.44], [2.39, 4.78, 14.44], [0.05, 4.7, 16.77], [2.32, 7.15, 16.71], [-0.59, 6.75, 19.19], [-5.85, 8.76, 19.29], [-0.01, 9.56, 7.45], [-2.4, 2.39, 7.45], [-4.78, 2.39, 9.71], [2.39, 9.57, 9.71], [-0.0, 9.56, 12.05], [-2.39, 2.39, 12.05], [-4.78, 2.39, 14.44], [2.39, 9.56, 14.44], [-0.14, 9.57, 17.03], [-2.39, 2.4, 16.45], [-2.97, 1.64, 19.2], [1.85, 8.33, 19.65], [-3.61, 6.35, 32.87], [-2.25, 9.05, 32.87], [-6.5, 6.51, 32.04], [-4.11, 8.31, 31.16], [-1.72, 7.11, 31.16], [-4.11, 5.32, 30.16], [-4.71, 10.1, 29.26], [-5.91, 7.71, 29.27], [-2.92, 7.71, 28.3], [-2.92, 4.72, 27.35], [-5.31, 5.91, 27.35], [-5.31, 8.9, 26.4], [-3.51, 6.5, 25.42], [-2.33, 8.9, 25.45], [-6.5, 6.51, 24.56], [-4.13, 8.31, 23.56], [-1.74, 7.11, 23.54], [-4.09, 5.31, 22.58], [-4.65, 10.14, 21.62], [-6.05, 7.66, 21.81], [-3.04, 7.73, 20.75], [-1.21, 11.13, 32.87], [-4.64, 4.26, 32.87], [-4.11, 11.3, 32.04], [-6.5, 3.52, 31.16], [-4.11, 2.33, 31.16], [-1.72, 10.1, 30.16], [-7.1, 5.32, 29.26], [-3.52, 12.49, 29.27], [-5.31, 2.93, 28.3], [-0.53, 9.5, 27.35], [-2.92, 10.7, 27.35], [-7.7, 4.12, 26.4], [-1.14, 11.3, 25.45], [-4.7, 4.12, 25.43], [-4.11, 11.29, 24.51], [-6.49, 3.52, 23.57], [-4.11, 2.34, 23.56], [-1.73, 10.11, 22.67], [-7.12, 5.33, 21.77], [-3.47, 12.39, 21.61], [-5.27, 2.96, 20.75], [1.18, 3.96, 32.87], [2.53, 6.66, 32.87], [-1.72, 4.12, 32.04], [0.68, 5.91, 31.16], [-6.5, 9.5, 31.16], [0.67, 2.93, 30.16], [0.07, 7.71, 29.26], [-1.12, 5.32, 29.27], [1.86, 5.32, 28.3], [-7.7, 7.11, 27.35], [-0.53, 3.52, 27.35], [-0.53, 6.51, 26.4], [1.26, 4.13, 25.47], [2.47, 6.51, 25.43], [-1.72, 4.12, 24.52], [0.65, 5.93, 23.59], [-6.52, 9.52, 23.57], [0.65, 2.92, 22.72], [-0.02, 7.83, 21.75], [-1.14, 5.24, 21.63], [1.73, 5.42, 20.87], [3.57, 8.74, 32.87], [0.14, 1.87, 32.87], [0.67, 8.91, 32.04], [-1.71, 1.13, 31.16], [-8.89, 4.72, 31.16], [3.06, 7.71, 30.16], [-2.32, 2.92, 29.26], [1.27, 10.1, 29.27], [-0.53, 0.54, 28.3], [-5.31, 11.89, 27.35], [1.86, 8.31, 27.35], [-2.92, 1.73, 26.4], [3.66, 8.88, 25.44], [0.05, 1.73, 25.47], [0.66, 8.91, 24.54], [-1.73, 1.12, 23.59], [-8.9, 4.69, 23.59], [3.07, 7.7, 22.58], [-2.24, 2.95, 21.63], [1.2, 10.09, 21.77], [-0.52, 0.44, 20.84]], "relaxed_positions_A": [[-4.79, 4.78, 7.45], [-2.4, 7.17, 7.45], [-4.78, 7.17, 9.71], [-2.39, 4.79, 9.71], [-4.78, 4.78, 12.05], [-2.39, 7.17, 12.05], [-4.78, 7.17, 14.44], [-2.39, 4.78, 14.44], [-4.78, 4.76, 16.78], [-2.43, 7.13, 16.84], [-5.33, 5.92, 19.87], [-2.8, 4.67, 19.55], [-4.79, 9.56, 7.45], [-2.4, 11.95, 7.45], [-4.78, 11.96, 9.71], [-2.39, 9.57, 9.71], [-4.78, 9.56, 12.05], [-2.39, 11.95, 12.05], [-4.78, 11.95, 14.44], [-2.39, 9.56, 14.44], [-4.7, 9.65, 16.65], [-2.37, 11.97, 16.97], [-5.22, 11.83, 19.53], [-2.22, 10.32, 19.88], [4.77, 9.56, 7.45], [-7.18, 7.17, 7.45], [0.0, 2.39, 9.71], [-7.17, 4.79, 9.71], [0.0, 0.0, 12.05], [-7.17, 7.17, 12.05], [0.0, 2.39, 14.44], [-7.17, 4.78, 14.44], [4.7, 9.57, 16.79], [-7.13, 7.15, 16.76], [0.48, 2.97, 19.88], [-7.71, 4.31, 19.31], [-0.01, 4.78, 7.45], [2.38, 7.17, 7.45], [0.0, 7.17, 9.71], [2.39, 4.79, 9.71], [0.0, 4.78, 12.05], [2.39, 7.17, 12.05], [0.0, 7.17, 14.44], [2.39, 4.78, 14.44], [0.03, 4.7, 16.81], [2.34, 7.16, 16.79], [-0.58, 6.71, 19.32], [-5.67, 8.8, 19.43], [-0.01, 9.56, 7.45], [-2.4, 2.39, 7.45], [-4.78, 2.39, 9.71], [2.39, 9.57, 9.71], [0.0, 9.56, 12.05], [-2.39, 2.39, 12.05], [-4.78, 2.39, 14.44], [2.39, 9.56, 14.44], [-0.12, 9.54, 17.01], [-2.41, 2.39, 16.57], [-3.04, 1.65, 19.35], [1.84, 8.33, 19.79], [-3.65, 6.36, 33.01], [-2.29, 9.06, 33.01], [-6.55, 6.52, 32.18], [-4.15, 8.32, 31.3], [-1.76, 7.12, 31.3], [-4.15, 5.33, 30.3], [-4.75, 10.11, 29.41], [-5.95, 7.72, 29.41], [-2.96, 7.72, 28.45], [-2.96, 4.73, 27.5], [-5.35, 5.92, 27.5], [-5.35, 8.91, 26.54], [-3.56, 6.52, 25.59], [-2.37, 8.91, 25.61], [-6.56, 6.52, 24.68], [-4.18, 8.31, 23.7], [-1.79, 7.12, 23.68], [-4.14, 5.32, 22.74], [-4.68, 10.16, 21.81], [-6.11, 7.69, 21.91], [-3.06, 7.71, 20.93], [-1.26, 11.14, 33.01], [-4.68, 4.27, 33.01], [-4.16, 11.31, 32.18], [-6.54, 3.53, 31.3], [-4.15, 2.34, 31.3], [-1.76, 10.11, 30.3], [-7.15, 5.33, 29.41], [-3.56, 12.5, 29.41], [-5.35, 2.94, 28.45], [-0.57, 9.51, 27.5], [-2.96, 10.71, 27.5], [-7.75, 4.13, 26.54], [-1.17, 11.31, 25.61], [-4.75, 4.13, 25.59], [-4.16, 11.3, 24.65], [-6.54, 3.54, 23.7], [-4.15, 2.35, 23.69], [-1.77, 10.12, 22.84], [-7.2, 5.37, 21.89], [-3.52, 12.4, 21.77], [-5.33, 2.98, 20.93], [1.13, 3.97, 33.01], [2.49, 6.67, 33.01], [-1.77, 4.13, 32.18], [0.63, 5.92, 31.3], [-6.54, 9.51, 31.3], [0.63, 2.94, 30.3], [0.03, 7.72, 29.41], [-1.17, 5.33, 29.41], [1.82, 5.33, 28.45], [-7.75, 7.12, 27.5], [-0.57, 3.53, 27.5], [-0.57, 6.52, 26.54], [1.21, 4.15, 25.62], [2.41, 6.52, 25.59], [-1.77, 4.14, 24.65], [0.61, 5.95, 23.7], [-6.57, 9.53, 23.7], [0.6, 2.94, 22.87], [-0.05, 7.83, 21.85], [-1.18, 5.25, 21.79], [1.75, 5.41, 20.99], [3.52, 8.75, 33.01], [0.1, 1.88, 33.01], [0.62, 8.92, 32.18], [-1.76, 1.14, 31.3], [-8.93, 4.73, 31.3], [3.02, 7.72, 30.3], [-2.36, 2.93, 29.41], [1.22, 10.11, 29.41], [-0.57, 0.55, 28.45], [-5.35, 11.9, 27.5], [1.82, 8.32, 27.5], [-2.96, 1.74, 26.54], [3.61, 8.91, 25.59], [0.01, 1.74, 25.62], [0.62, 8.92, 24.67], [-1.77, 1.13, 23.7], [-8.95, 4.71, 23.71], [3.03, 7.7, 22.73], [-2.28, 2.96, 21.78], [1.13, 10.08, 21.89], [-0.57, 0.45, 20.96]], "largest_force_eV_per_A": 0.076}, "notes_on_the_results": {"warnings": ["The joined cell has rearranged, moving an atom of Sn in LaSn₃ by 1.9 Å, and another search could end elsewhere."]}, "run_times": ["structure search with the learned potential PET-MAD and D3 (144 atoms): 367 s on 16 vCPUs (AMD EPYC).", "r²SCAN+rVV10 relaxation of a slab in our DFT code, 7 runs (60 to 144 atoms): 156 to 888 s each on 16 vCPUs (Intel Xeon).", "r²SCAN+rVV10 single point of a slab in our DFT code, 3 runs (144 atoms): 222 to 439 s each on 60 vCPUs (AMD EPYC).", "r²SCAN+rVV10 single point of a slab in our DFT code, 4 runs (60 to 84 atoms): 107 to 200 s each on 16 vCPUs (Intel Xeon)."]}